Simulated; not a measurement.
{"material": "amorphous Ge₃₉Si₂₄Te₃₇", "family": "selector and phase-change alloys", "design": {"base": "Te", "second": "Si", "second_percent": 24, "third": "Ge", "third_percent": 39, "fourth": null, "fourth_percent": 0}, "nominal_atomic_percent": {"Ge": 39.0, "Si": 24.0, "Te": 37.0}, "method": "One cell of this glass, which learned potentials quenched from the melt and DFT then relaxed. One cell's values scatter about the glass's. The melts were cooled under a load, which was chosen to bring six trial glasses near their measured densities. So fast a quench leaves more disorder than a real glass has, and the composition may really crystallise or unmix. VASP then calculated the cells in r²SCAN+rVV10 at one k-point, without spin. A cell counts as relaxed if no force is over 0.15 eV/Å. A learned potential proposes how the ions follow a strain or a field, and directions in which it slides are pinned. That can leave one cell's modulus a fifth too high. The moduli are Voigt's averages, an upper bound. Neighbours are counted within 0.4 Å of the sum of their covalent radii but not across four-membered rings, and their means are over the atoms. The mean bond length averages each kind of bond's median. The formation energy is from the elements' crystals and molecules, whose runs had their own cutoff and k-meshes, with no correction. The electrons' responses are plain r²SCAN's. The spectrum is of independent electrons on a finer mesh, with the empty bands raised by HSE06's shift. Tauc's line is fitted where α is 100,000 to 400,000 per cm. The index is at 1550 nm, from that spectrum alone. The index leaves out the defects' absorption, below the Tauc gap or under 0.25 eV in r²SCAN. A nearly gapless cell's index can be a fifth from the others'.", "check_against_measurements": {"summary": "Against measurements on chalcogenide films and glasses, this method's mean error, and its root-mean-square error in a change, were: density 3% low and 4% (32 cases, and 1 with no value); Young's modulus 14% low and 20% (32 cases); index 7% high and 11% (18 cases); dielectric constant κ 4% high and 24% (8 cases, and 2 with no value); Tauc gap 22% low and 29% (27 cases). Over amorphous materials of all sorts, they were 1% high and 2% for 50 bond lengths, and 1% high and 13% for 53 coordination numbers. Between like materials the Tauc gap did no better than predicting no change. There were too few cases to judge dielectric constant κ. No formation energy or thermal conductivity was compared.", "properties": {"density": {"bar": "met", "least_change_taken_as_resolved": "10%"}, "Young's modulus": {"bar": "missed, with an error in a change of 20%, against a bar of 13% and 44% for predicting no change", "least_change_taken_as_resolved": "22%"}, "refractive index": {"bar": "missed, with an error in a change of 11%, against a bar of 3.5% and 22% for predicting no change", "least_change_taken_as_resolved": "13%"}, "mean bond length": {"bar": "missed, with an error in a change of 2.7% among films, against a bar of 2% and 22% for predicting no change", "least_change_taken_as_resolved": "4%"}, "mean coordination number": {"bar": "missed, with an error in a change of 13% (15% among films), against a bar of 10% and 69% for predicting no change", "least_change_taken_as_resolved": "17%"}}, "failed": {"Tauc gap, between like materials": "an error in a change of 29%, against a bar of 9% and 24% for predicting no change"}}, "doubts": ["Its gap in r²SCAN is under 0.25 eV on the spectrum's finer mesh, and defect levels often inflate such a cell's ε∞, which here is 14.0."], "atoms_in_the_cell": {"Ge": 39, "Si": 24, "Te": 37}, "density_g_per_cm3": 4.758, "youngs_modulus_gpa": 41.209, "mean_coordination": 3.28, "mean_bond_length_angstrom": 2.528, "formation_energy_ev_per_atom": 0.095, "static_dielectric_constant": 18.443, "refractive_index": 4.154, "tauc_gap_ev": 0.705, "bulk_modulus_gpa": 28.621, "shear_modulus_gpa": 16.352, "electronic_dielectric_constant": 14.003, "hse06_gap_between_levels_at_gamma_ev": 0.686, "failures": [], "structure_from_the_learned_potential": {"cubic_cell_side_angstrom": 14.221, "positions_angstrom": {"Ge": [[13.944, 10.504, 10.487], [3.536, 12.549, 13.944], [0.93, 13.303, 6.056], [4.481, 10.192, 6.187], [13.52, 7.724, 5.391], [5.968, 7.269, 4.16], [1.082, 12.153, 0.304], [8.862, 6.143, 13.294], [1.76, 4.616, 1.037], [3.837, 5.796, 1.302], [2.426, 8.7, 3.199], [2.853, 6.512, 6.507], [3.72, 10.323, 10.696], [1.687, 9.111, 11.306], [12.489, 9.409, 8.675], [0.114, 3.141, 4.486], [7.239, 12.761, 5.955], [1.689, 1.286, 5.056], [10.011, 8.908, 8.282], [1.512, 8.309, 13.656], [7.687, 2.331, 9.63], [3.344, 2.123, 6.68], [3.993, 4.434, 5.926], [13.989, 13.585, 12.921], [10.84, 6.138, 2.842], [13.002, 9.19, 2.016], [0.553, 13.015, 2.628], [0.204, 0.048, 8.28], [6.93, 8.185, 1.865], [7.499, 13.045, 0.497], [2.992, 12.144, 7.12], [0.267, 7.543, 3.206], [13.063, 11.925, 5.617], [5.012, 10.948, 12.676], [5.276, 9.464, 0.463], [12.739, 5.412, 13.718], [3.937, 0.881, 13.667], [0.422, 12.923, 10.444], [1.926, 2.197, 0.457]], "Si": [[13.573, 9.81, 6.577], [0.829, 5.983, 13.515], [11.177, 12.921, 6.805], [7.511, 6.04, 0.977], [6.087, 4.767, 7.028], [14.171, 9.969, 0.076], [10.107, 2.302, 12.646], [5.541, 1.064, 6.762], [1.891, 7.057, 10.141], [3.317, 8.212, 1.046], [10.917, 8.089, 1.459], [11.289, 6.943, 5.083], [0.457, 6.247, 6.793], [3.729, 6.936, 8.682], [12.266, 2.323, 1.486], [5.638, 5.17, 14.068], [0.263, 5.056, 2.839], [8.573, 4.019, 12.243], [12.7, 10.424, 12.527], [13.831, 1.593, 14.016], [12.457, 4.665, 1.763], [11.022, 7.054, 13.587], [6.384, 3.176, 12.989], [3.853, 8.135, 5.042]], "Te": [[5.515, 14.112, 4.541], [10.61, 5.105, 6.622], [1.806, 2.146, 8.809], [9.185, 4.567, 9.869], [10.262, 11.6, 8.764], [7.104, 12.316, 12.164], [5.232, 11.962, 1.731], [1.635, 9.895, 7.667], [5.189, 4.974, 9.375], [8.633, 4.765, 2.828], [4.849, 1.913, 11.407], [10.263, 9.192, 5.582], [3.057, 12.84, 10.102], [5.038, 4.755, 3.478], [5.162, 9.091, 8.74], [7.823, 8.063, 11.899], [11.072, 8.666, 11.684], [2.828, 1.014, 2.692], [10.043, 1.357, 0.766], [9.418, 0.633, 10.947], [12.365, 11.584, 3.091], [13.783, 6.832, 9.111], [5.223, 7.061, 12.415], [11.964, 0.867, 7.849], [6.247, 1.471, 0.744], [7.5, 6.732, 6.366], [6.988, 10.274, 5.393], [6.439, 13.51, 8.367], [12.393, 1.478, 3.833], [2.204, 11.23, 3.812], [13.427, 4.01, 6.818], [7.52, 2.713, 6.668], [9.033, 9.742, 1.828], [11.583, 12.562, 13.198], [9.48, 13.735, 5.107], [2.059, 4.972, 11.572], [12.599, 3.142, 12.213]]}}, "structure_relaxed_by_dft": {"cubic_cell_side_angstrom": 14.213, "positions_angstrom": {"Ge": [[13.917, 10.459, 10.432], [3.45, 12.522, 13.76], [1.102, 13.288, 6.002], [4.034, 10.583, 5.414], [13.493, 7.776, 5.423], [6.021, 7.86, 4.211], [1.008, 12.171, 0.191], [8.895, 6.125, 13.415], [1.732, 4.511, 0.938], [3.816, 5.624, 1.289], [2.379, 8.392, 2.971], [2.883, 6.623, 6.462], [3.729, 10.298, 10.728], [1.676, 9.077, 11.259], [12.273, 9.597, 8.589], [0.215, 3.072, 4.41], [7.388, 12.457, 6.513], [1.827, 1.272, 4.961], [9.955, 8.396, 8.214], [1.511, 8.252, 13.584], [7.525, 2.285, 9.65], [3.417, 2.182, 6.633], [3.927, 4.498, 5.821], [13.834, 13.529, 12.819], [10.84, 6.04, 3.004], [13.031, 9.114, 2.017], [0.61, 13.035, 2.576], [0.34, 0.057, 8.228], [6.953, 8.187, 1.872], [7.371, 12.967, 0.681], [3.153, 12.216, 7.148], [0.206, 7.376, 3.233], [13.164, 12.009, 5.623], [5.006, 10.857, 12.725], [5.242, 9.481, 0.57], [12.715, 5.379, 13.747], [3.941, 0.854, 13.54], [0.408, 12.865, 10.397], [1.89, 2.089, 0.412]], "Si": [[13.619, 9.892, 6.607], [0.817, 5.927, 13.45], [11.308, 13.078, 6.814], [7.512, 6.018, 1.088], [6.028, 4.872, 6.899], [14.175, 9.935, 0.059], [10.131, 2.3, 12.579], [5.605, 1.101, 6.803], [1.927, 7.033, 10.076], [3.37, 8.009, 0.875], [10.921, 8.012, 1.559], [11.228, 7.031, 5.258], [0.518, 6.274, 6.744], [3.778, 7.047, 8.63], [12.221, 2.223, 1.474], [5.683, 5.158, 14.108], [0.25, 4.909, 2.762], [8.601, 4.022, 12.344], [12.7, 10.356, 12.501], [13.764, 1.532, 13.955], [12.393, 4.562, 1.774], [11.044, 7.05, 13.643], [6.473, 3.169, 13.131], [3.746, 8.215, 4.901]], "Te": [[5.752, 13.901, 4.772], [10.691, 5.826, 7.383], [2.078, 1.96, 8.876], [8.832, 4.705, 9.978], [10.558, 11.722, 8.778], [7.126, 12.236, 12.321], [4.987, 11.962, 1.745], [1.705, 9.953, 7.692], [5.046, 4.938, 9.232], [8.553, 4.747, 2.985], [5.063, 2.031, 11.381], [10.106, 9.28, 5.635], [3.039, 12.87, 10.452], [4.971, 4.614, 3.419], [5.222, 9.144, 8.865], [7.856, 8.087, 12.058], [11.158, 8.522, 11.649], [2.888, 0.876, 2.593], [10.007, 1.297, 0.694], [9.385, 0.676, 10.848], [12.378, 11.527, 3.125], [13.854, 6.745, 9.065], [5.279, 6.993, 12.375], [12.168, 1.067, 7.742], [6.149, 1.449, 0.837], [7.313, 6.958, 6.325], [6.532, 10.459, 4.506], [6.262, 13.926, 8.78], [12.406, 1.433, 3.837], [2.001, 10.885, 3.6], [13.731, 3.978, 6.697], [7.558, 2.82, 6.762], [9.078, 9.725, 1.821], [11.444, 12.437, 13.162], [9.433, 13.728, 5.282], [2.184, 4.974, 11.561], [12.613, 3.177, 12.151]]}}, "run_times": ["melt and quench on a learned NEP in LAMMPS, and an anneal on PET-MAD-S 1.6, 6 runs (100 atoms): 1,316 to 1,914 s each on 4 vCPUs (AMD EPYC).", "r²SCAN+rVV10 relaxation in VASP, 6 runs (100 atoms): 598 to 1,452 s each on 16 vCPUs (AMD EPYC, Intel Xeon).", "r²SCAN response to a field in VASP, 3 runs (100 atoms): 1,281 to 2,701 s each on 16 vCPUs (AMD EPYC, Intel Xeon).", "r²SCAN+rVV10 force constants in VASP, 3 runs (100 atoms): 532 to 848 s each on 16 vCPUs (AMD EPYC).", "r²SCAN+rVV10 elastic constants in VASP, 6 runs (100 atoms): 660 to 1,370 s each on 16 vCPUs (AMD EPYC, Intel Xeon).", "HSE06 levels in VASP, 4 runs (100 atoms): 137 to 169 s each on 16 vCPUs (AMD EPYC).", "r²SCAN optical spectrum in VASP, 4 runs (100 atoms): 480 to 851 s each on 16 vCPUs (AMD EPYC).", "r²SCAN response to a field in VASP, with no result: 87 s on 16 vCPUs (AMD EPYC)."]}